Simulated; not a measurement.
{"property": "adsorption energy", "adsorbate": "SiHCl3", "adsorbate_name": "trichlorosilane", "adsorbate_formula": "HCl3Si", "surface": "a free monolayer of WSe₂", "series": ["Adsorption of the chlorosilanes on a free monolayer of WSe₂, changing the number of Cl", "Adsorption of SiHCl3 on layered materials, changing the material"], "definition": "The energy of the slab with one adsorbate, less those of the relaxed clean slab and the free adsorbate, so that a negative one means binding. It has no zero-point, thermal or spin–orbit term.", "method": "Plane-wave PAW DFT, with a dipole correction and Gaussian smearing of 0.01 eV, extrapolated to none. r²SCAN+rVV10 relaxed the slabs at a cutoff of 570 eV with a shifted 2×2 mesh. rev-vdW-DF2, RPBE-D3, HSE06-D3 and ωB97M-V are self-consistent single points on those structures, at 510 eV (570 for ωB97M-V). D3 is the dftd3 library's, with zero damping for RPBE and Becke–Johnson damping for HSE06. The free adsorbate is in a box, at Γ. The DFT code's cutoffs are the middle of a smooth edge, and its single points have its search for lower electronic states. The slab's runs have no spin, and that with the adsorbate was tested for a magnetic state.", "slab": "The sheet has the bulk crystal's lattice, and one atom is held so that it can't drift. Its cell has 32 Se and 16 W, and one adsorbate on one side, which is 0.66 per nm².", "search": "The learned potential PET-MAD with D3 and another learned potential proposed poses from 208 starts and 48 further moves. DFT took a few steps in 10 trials, and went on to relax 4. The search was for the whole molecule, and didn't look for its reactions, whose products may lie much lower. Starts were put in contact, so a barrier may lie between the gas and a structure here.", "known_errors": "Against 9 measured energies of hydrocarbons, N₂ and CO on graphite or graphene, r²SCAN+rVV10 passed our check. It missed them by 0.01 eV on average (3% of their mean), and changes between like cases by 0.02 eV (7%). The other methods' errors in the energies were 6% in rev-vdW-DF2 and 6% in RPBE-D3. None of those adsorbates had Cl or Si, so this case counts as unchecked. In 76 adsorptions of molecules on silicon and, less often, its oxide and nitride, mostly weak ones, the mean differences from our values corrected to CCSD(T) were 8% (0.05 eV) for r²SCAN+rVV10, 10% for rev-vdW-DF2, 12% for ωB97M-V, 15% for RPBE-D3 and 17% for HSE06-D3. In 70 random cases, two searches that were at least as thorough as this one differed by over 0.05 eV in five (by up to 1.2 eV, or about 50%), and in a sixth only one of them found a minimum with the molecule whole. So a lower structure is missed in a few per cent or more. In 25 cases, 1.3 to 2 times the area moved the energy by 0.02 eV on average (1%), and 0.19 at most. In 27 cases on nine crystalline faces, a slab half as thick again moved it by 0.01 eV on average (1%) and 0.08 at most, but on rutile TiO₂(110) the thickness moved it by up to 0.3 eV (12%).", "adsorption_energy_eV": {"r²SCAN+rVV10": -0.37, "rev-vdW-DF2": -0.34, "RPBE-D3": -0.44, "HSE06-D3": -0.64, "ωB97M-V": -0.46}, "agreement": "The 5 functionals agree on the sign. They span 0.30 eV, or 81% of r²SCAN+rVV10's value.", "in_r²SCAN+rVV10": {"geometry": {"about": "A bond here is a distance within 0.4 Å of the sum of two covalent radii, or 0.3 Å with H.", "binding": "No atom of it is within bonding distance of the surface, and it has no ordinary hydrogen bond.", "pair_that_comes_nearest_to_a_bond_ang": {"adsorbate Cl to surface Se": 3.83}, "height_of_its_lowest_Cl_over_the_outermost_Se_ang": 3.34, "its_most_changed_bonds_free_and_adsorbed_ang": {"Si–Cl": [[2.03, 2.032], [2.03, 2.031], [2.03, 2.031]], "Si–H": [[1.466, 1.466]]}, "largest_move_in_the_slab_but_for_H_ang": {"Se": 0.0}, "shortest_distance_to_its_periodic_images_ang": 9.88}, "parts_of_the_energy_eV": {"straining_the_slab": 0.0, "straining_the_adsorbate": 0.0, "joining_the_two_in_those_shapes": -0.37}, "rVV10's_term_within_the_whole_eV": -0.29, "bader_charges_e": {"net_on_the_adsorbate's_atoms": -0.01}, "dipole_of_the_free_adsorbate_debye": 0.76, "shift_of_the_vacuum_level_on_adsorption_eV": -0.22, "vibrations": {"about": "Harmonic and unscaled. The slab is fixed. Modes against the surface are rough, and those under 100 cm⁻¹ aren't listed.", "free_per_cm": [2303, 805, 803, 595, 593, 489, 250, 173, 173], "adsorbed_per_cm": [2300, 799, 799, 587, 587, 487, 248, 173, 172], "change_of_zero_point_energy_on_adsorption_eV": 0.01}, "structure": {"about": "In Å, from the slab's nearest atom, with z along the outward normal.", "cell_ang": [[13.2, 0.0, 0.0], [-6.6, 11.431, 0.0], [0.0, 0.0, 24.0]], "adsorbate": ["Si 0.01 -3.79 4.01", "H 0.02 -3.79 5.48", "Cl -1.66 -4.74 3.35", "Cl 1.66 -4.76 3.34", "Cl 0.02 -1.88 3.34"], "nearest_atoms_of_the_slab": ["Se 0.00 0.00 0.00", "Se 3.30 -5.72 0.00", "Se -1.65 -2.86 0.00", "Se 1.65 -2.86 0.00", "Se 0.00 -5.72 0.00", "Se -3.30 -5.72 0.00", "W 1.65 -4.76 -1.66", "W 0.00 -1.91 -1.66", "W -1.65 -4.76 -1.66", "Se 3.30 0.00 0.00"]}}, "orbital_levels_from_the_vacuum_eV": {"about": "A thin slab's edges differ from a thick crystal's, and may be those of either face. An empty level within 1.2 eV of the vacuum is left out.", "r²SCAN+rVV10": {"clean_slab_over_the_whole_zone": {"highest_filled": -5.35, "lowest_empty": -3.65}, "free_adsorbate": {"highest_filled": -8.33}, "clean_slab_on_the_mesh": {"highest_filled": -5.4, "lowest_empty": -3.58}, "with_the_adsorbate_on_the_mesh": {"highest_filled": -5.18, "lowest_empty": -3.35, "shares_of_those_on_the_adsorbate": [0.0, 0.0]}}, "HSE06": {"clean_slab_over_the_whole_zone": {"highest_filled": -5.48, "lowest_empty": -3.44}, "free_adsorbate": {"highest_filled": -9.01}, "clean_slab_on_the_mesh": {"highest_filled": -5.54, "lowest_empty": -3.36}, "with_the_adsorbate_on_the_mesh": {"highest_filled": -5.31, "lowest_empty": -3.13, "shares_of_those_on_the_adsorbate": [0.0, 0.0]}}}, "runs_below": "They are those on the slab with its adsorbate, and any that ran out of memory. The references' had like inputs, and are left out with their warnings. The first steps were stopped after six on purpose, which the DFT code can call a failure.", "run_times": ["relaxations with a learned potential, and not DFT (53 atoms): 15 s on one shared H100.", "search for poses with the learned potential PET-MAD-S 1.6.0 and D3 (53 atoms): 325 s on 16 vCPUs (AMD EPYC).", "r²SCAN+rVV10 first steps from several poses in the DFT code, 3 runs (53 atoms): 826 to 1,327 s each on 8 vCPUs (AMD EPYC, Intel Xeon).", "r²SCAN+rVV10 relaxation, 4 runs (53 atoms): 89 to 139 s each on 8 vCPUs (AMD EPYC, Intel Xeon).", "r²SCAN+rVV10 forces at displaced structures, for vibrations, in the DFT code (53 atoms): 1,587 s on 8 vCPUs (AMD EPYC).", "r²SCAN+rVV10 single point, 2 runs (53 atoms): 447 to 564 s each on 16 vCPUs (AMD EPYC, Intel Xeon).", "rev-vdW-DF2 and RPBE single points (53 atoms): 84 s on 8 vCPUs (Intel Xeon).", "run in the DFT code that needed more memory, 2 runs: 652 to 1,622 s each on 8 vCPUs (Intel Xeon).", "HSE06 single point (53 atoms): 993 s on 16 vCPUs (Intel Xeon).", "ωB97M-V single point (53 atoms): 4,051 s on 16 vCPUs (Intel Xeon)."]}